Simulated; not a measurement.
{"formula": "YSc2Mg5", "space_group": "I4/mmm", "property": "Bader charges", "method": {"name": "r²SCAN, with Bader's analysis of the density", "program": "our DFT code", "known_error": "In our tests on over 100 crystals, our DFT code's and VASP's mean charges of an element differed by 0.01 e in the median, and by about 0.3 e at most, in perchlorates, where our DFT code's match a calculation with all the electrons."}, "notes": ["Sites are numbered by element in the order of the structure's list, and are given only where an element's atoms differ by 0.05 e or more.", "A Bader charge is not an oxidation state: in a salt it's usually smaller, and in an alloy it also counts how the atoms share the space.", "Our own script averages the atoms' charges, and gives any maximum of the density on a bond between two like atoms of a non-metal or metalloid to those atoms.", "Electrons between the atoms, as in an electride, count as an atom's unless the density has a maximum there."], "caution": "The crystal's structure or ground state is in some doubt; see the notes after the results.", "values": {"mean_charges_e": {"Y": 0.88, "Sc": 0.89, "Mg": -0.53}, "charges_of_unlike_sites_e": {"Mg1": 0.85, "Mg2": -0.88}, "mean_basin_volumes_Å3": {"Y": 23.8, "Sc": 18.6, "Mg": 26.2}}, "structure": {"cell": {"a": 5.138, "c": 14.533}, "sites": [["Y", "2a", 0, 0, 0], ["Sc", "4e", 0, 0, 0.2555], ["Mg", "2b", 0, 0, 0.5], ["Mg", "8g", 0, 0.5, 0.1294]], "relaxed_in": "r²SCAN", "starting_structure": "a calculated one from the Alexandria database"}, "ground_state": {"method": "r²SCAN", "program": "our DFT code", "energy_above_hull_meV_per_atom": 6, "magnetic_order": "ferromagnetic"}, "notes_on_the_results": {"notes": ["The remaining notes are on the crystal's structure and ground state.", "DFT often gives a metal weak moments that the real one lacks, so this one's may not be real."]}, "run_times": {"this_property": ["Our DFT code, r²SCAN single point with Bader charges (8 atoms, 512 k-points, spin-polarised): 67 s on 4 vCPUs (AMD EPYC)."]}}